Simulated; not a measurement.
{"molecule": "MoO2FCl", "what": "How chlorofluorodioxomolybdenum ionises, takes up an electron and breaks into ions, in the gas", "formula": "ClFMoO2", "about": "Each species is calculated as one molecule in vacuum, in its lowest form found. Molecules are chosen to fill series, and some have never been made.", "series": ["The ions of MoO2ClX, in the gas", "The ions of MoOₙFCl, in the gas", "Ions by the loss of O from MoO2ClX, in the gas", "Ions by the loss of X from MoO2ClX, in the gas", "Ions by the loss of F from MoOₙFCl, in the gas", "Ions by the loss of Cl from MoO2ClX, in the gas", "Ions by the loss of Cl from MoOₙFCl, in the gas"], "method": {"program": "PySCF 2.15.1, with density fitting. Our own code converges most of its orbitals, by direct minimisation, moves the atoms, and does some of its sums in a faster order.", "structures": "Relaxed in ωB97X-D3(BJ) and def2-TZVP (def2-SVP on C and H past 12 atoms), with core potentials beyond Kr, and with diffuse s and p functions for an anion. Differences of its forces gave the harmonic vibrations. Hirshfeld's charges and spins rest on spherical, spin-restricted Hartree–Fock atoms in their ground configurations, with fractional fillings.", "search": "A neutral's shapes, conformers and spins were searched with the learned potential OrbMol-v2, and then with DFT. Each ion was relaxed in its likely spins, first in def2-SVP, from the neutral's structure, from forms that the potential proposed and, with up to 8 atoms, from stretched and bent ones. It's the lowest form that any start reached, even if its bonds changed. Other isomers weren't searched for, and may lie lower.", "energies": "Differences of single points on those structures, with all electrons and scalar relativity (X2C), in x2c-TZVPPall with diffuse s, p and d functions (on H, x2c-TZVPall with a diffuse s). Each electronic state is the lowest found in ωB97X-D3(BJ), and the other methods start from it. Open shells are unrestricted, and so is a singlet where that was found to lower it. The main method is ωB97M-V, whose VV10 term is added after convergence, and B2GP-PLYP is a double hybrid. Each species has the spin that is lowest in ωB97M-V, unless all three other functionals put another lower. PBE0, and r²SCAN more so, tend to spread a hole or an extra electron too widely, which makes such ions too stable. An anion counts only if it holds its electron, in ωB97M-V and at its own structure, since the energy of one that doesn't depends on the basis.", "CCSD(T)": "On BHandHLYP's determinant of the same state, in x2c-QZVPPall with diffuse s to f functions (on H, x2c-TZVPPall with diffuse s and p). The empty orbitals are cut to the natural ones with fillings over about 10⁻⁴, and MP2 adds the rest. The valence is correlated, with the outer core of groups 1 to 12 and the filled d shell of groups 13 and 14. It isn't extrapolated to a complete basis.", "shared_terms": "Every method's value includes the same spin–orbit shift, from two-component X2C with Boettger's screening, in a split-valence basis, with 30% exact and 70% non-collinear Slater exchange, whose spin part is scaled where a transition metal's spin would otherwise change. In tests that scaling itself lowered a state by up to 0.14 eV (2% of an ionisation energy), and which states had it isn't recorded. The shift can also miss much of a degenerate level's lowering, which matters most in small radicals of heavy metals. Adiabatic values and thresholds are for 0 K, with the same unscaled zero-point energies. Vertical ones have none. An affinity is positive where the anion lies below the neutral.", "neutrals_whose_search_was_refined_in_PBE0-D3(BJ)_in_dft": ["MoO2FCl", "MoO2Cl", "MoO2F"]}, "checks_against_measurements": ["On 24 measured vertical ionisation energies of transition metals' compounds (d⁰ and d¹⁰ halides and oxides, metallocenes and two carbonyls), ωB97M-V is off by a mean of 0.22 eV (2.3%), which passes the limit of 5% that was set beforehand, as do its trends. It had no case like this one, so this counts as unchecked.", "On 23 measured adiabatic ionisation energies of transition metals' compounds (small oxides, carbonyls, Cp compounds and three monofluorides), ωB97M-V is off by a mean of 0.22 eV (2.9%), which passes the limit of 5% that was set beforehand, as do its trends. It had no case like this one, so this counts as unchecked.", "On 36 measured adiabatic electron affinities of transition metals' compounds (mostly oxides and carbonyls, with only two halides), ωB97M-V is off by a mean of 0.20 eV (9.8%), which passes the limit of 12% that was set beforehand, as do its trends. It had no case like this one, so this counts as unchecked.", "On 14 measured vertical detachment energies (two thirds of them of metal halides' closed-shell anions), ωB97M-V is off by a mean of 0.13 eV (2.7%), but that is too few to judge. It gave no value for 1 more. Its mean signed error is -2.0%, and its largest is 0.22 eV. Its differences between related molecules are 17% off, and 5 of the 5 that are clearly not zero have the right sign. The other methods' mean errors are PBE0-D3(BJ) 11.1% on 14, r²SCAN-D4 15.0% on 14, B2GP-PLYP-D3(BJ) 5.4% on 14, CCSD(T) 1.2% on 14.", "On 16 measured thresholds of dissociative ionisation (of halomethanes, three hydrides and three carbonyls), ωB97M-V is off by a mean of 0.25 eV (2.1%), which passes the limit of 3% that was set beforehand, as do its trends. It had no case like this one, so this counts as unchecked.", "Vertical affinities and the other thresholds have no check of their own."], "check_of_the_search": "120 of these molecules, of up to 25 atoms, were drawn at random and calculated again from other starts, with twice the search. Of 63 main-group ones, 59 kept their ionisation energies and adiabatic affinity within 0.05 eV (about 0.5% of an ionisation energy), and in 1 a value changed by over 0.2 eV or only one search found the ion. Of 57 with a transition metal, 54 kept their ionisation energies and adiabatic affinity within 0.05 eV (about 0.5% of an ionisation energy), and in none a value changed by over 0.2 eV or only one search found the ion.", "check_in_a_second_code": "Psi4 1.11 repeated ωB97M-V's single points for 56 small molecules drawn at random, from its own first guess and with no search for the electronic state. Of 99 adiabatic ionisation energies and affinities, 88 agree within 0.02 eV (about 0.2% of an ionisation energy, or 1% of an affinity), and 9 differ by over 0.1 eV. In 8 of those Psi4's total energies are the higher, as they would be if it stopped in a higher state. The median difference is 0.3 meV. ", "doubts": ["Some of these results are doubtful; see the notes after them."], "ionisation": {"vertical_ionisation_energy": {"eV": {"ωB97M-V": 12.25, "PBE0-D3(BJ)": 12.04, "r²SCAN-D4": 11.87, "B2GP-PLYP-D3(BJ)": 12.76, "CCSD(T)": 12.38}, "agreement": "They agree on its sign, and span 0.89 eV (7% of ωB97M-V's).", "of_which_eV": {"spin–orbit": 0.0}}, "adiabatic_ionisation_energy": {"eV": {"ωB97M-V": 11.87, "PBE0-D3(BJ)": 11.7, "r²SCAN-D4": 11.59, "B2GP-PLYP-D3(BJ)": 12.24, "CCSD(T)": 12.01}, "agreement": "They agree on its sign, and span 0.65 eV (5% of ωB97M-V's).", "of_which_eV": {"zero-point": -0.03, "spin–orbit": 0.0}}, "the_ion's_relaxation_from_the_neutral's_structure_in_ωB97M-V_eV": -0.35, "the_orbital_that_is_emptied_in_ωB97M-V": {"percent_on": {"O 2p": 96}, "rms_radius_Å": 1.6, "without_that_electron_it_is_a": "doublet"}}, "attachment": {"vertical_electron_affinity": {"eV": {"ωB97M-V": 1.68, "PBE0-D3(BJ)": 1.55, "r²SCAN-D4": 1.25, "B2GP-PLYP-D3(BJ)": 1.21, "CCSD(T)": 1.39}, "agreement": "They agree on its sign, and span 0.47 eV (28% of ωB97M-V's).", "of_which_eV": {"spin–orbit": 0.0}}, "adiabatic_electron_affinity": {"eV": {"ωB97M-V": 2.5, "PBE0-D3(BJ)": 2.32, "r²SCAN-D4": 2.13, "B2GP-PLYP-D3(BJ)": 2.12, "CCSD(T)": 2.3}, "agreement": "They agree on its sign, and span 0.38 eV (15% of ωB97M-V's).", "of_which_eV": {"zero-point": 0.04, "spin–orbit": 0.0}}, "anion's_vertical_detachment_energy": {"eV": {"ωB97M-V": 3.14, "PBE0-D3(BJ)": 2.98, "r²SCAN-D4": 2.65, "B2GP-PLYP-D3(BJ)": 2.58, "CCSD(T)": 2.81}, "agreement": "They agree on its sign, and span 0.56 eV (18% of ωB97M-V's).", "of_which_eV": {"spin–orbit": 0.0}}, "the_ion's_relaxation_from_the_neutral's_structure_in_ωB97M-V_eV": -0.78, "the_extra_electron's_orbital_in_the_relaxed_anion_in_ωB97M-V": {"percent_on": {"Mo 4d": 61, "O 2p": 16, "Cl 3p": 8, "F 2p": 6, "beyond the free atoms' filled and partly filled shells": 6}, "rms_radius_Å": 1.5, "without_that_electron_it_is_a": "singlet"}}, "breaking": {"a_threshold_is": "The least energy that an electron has to bring, for two parts at rest in their lowest forms. An ion can appear later than that, since no barrier or rate of breaking is calculated, and attachment happens only at the molecule's resonances, which aren't calculated either. A negative threshold means that the step gives out energy. To break a bond into neutrals or an ion pair, an electron usually has to excite the molecule first, which can take several eV more than the energy given. Only the breaks that are listed were calculated, and another, such as one within a ligand or the loss of H2 or HX, may need less.", "breaks": [{"parts": [{"species": "MoOFCl", "name": "chlorofluorooxomolybdenum", "spins": {"MoOFCl": "triplet", "MoOFCl⁺": "doublet", "MoOFCl⁻": "doublet"}, "in_ωB97M-V_eV": {"adiabatic ionisation energy": 9.48, "adiabatic electron affinity": 1.97}}, {"species": "O", "name": "oxygen atom", "spins": {"O": "triplet", "O⁺": "quartet", "O⁻": "doublet"}, "in_ωB97M-V_eV": {"adiabatic ionisation energy": 13.79, "adiabatic electron affinity": 1.47}}], "thresholds": [{"bond dissociation energy at 0 K": "MoO2FCl → MoOFCl + O", "eV": {"ωB97M-V": 5.88, "PBE0-D3(BJ)": 5.98, "r²SCAN-D4": 6.52, "B2GP-PLYP-D3(BJ)": 6.49, "CCSD(T)": 6.28}, "agreement": "They agree on its sign, and span 0.64 eV (11% of ωB97M-V's).", "of_which_eV": {"zero-point": -0.12, "spin–orbit": 0.0}}, {"dissociative ionisation": "e⁻ + MoO2FCl → MoOFCl⁺ + O + 2 e⁻", "eV": {"ωB97M-V": 15.37, "PBE0-D3(BJ)": 15.37, "r²SCAN-D4": 15.67, "B2GP-PLYP-D3(BJ)": 15.72, "CCSD(T)": 15.66}, "agreement": "They agree on its sign, and span 0.35 eV (2% of ωB97M-V's).", "of_which_eV": {"zero-point": -0.1, "spin–orbit": 0.0}, "dissociation_energy_of_MoO2FCl⁺_into_these_in_ωB97M-V_eV": 3.5}, {"dissociative ionisation": "e⁻ + MoO2FCl → MoOFCl + O⁺ + 2 e⁻", "eV": {"ωB97M-V": 19.67, "PBE0-D3(BJ)": 19.81, "r²SCAN-D4": 20.21, "B2GP-PLYP-D3(BJ)": 20.14, "CCSD(T)": 19.78}, "agreement": "They agree on its sign, and span 0.54 eV (3% of ωB97M-V's).", "of_which_eV": {"zero-point": -0.12, "spin–orbit": 0.0}, "dissociation_energy_of_MoO2FCl⁺_into_these_in_ωB97M-V_eV": 7.81}, {"dissociative attachment": "e⁻ + MoO2FCl → MoOFCl⁻ + O", "eV": {"ωB97M-V": 3.92, "PBE0-D3(BJ)": 4.22, "r²SCAN-D4": 4.8, "B2GP-PLYP-D3(BJ)": 4.63, "CCSD(T)": 4.34}, "agreement": "They agree on its sign, and span 0.88 eV (22% of ωB97M-V's).", "of_which_eV": {"zero-point": -0.13, "spin–orbit": -0.01}, "dissociation_energy_of_MoO2FCl⁻_into_these_in_ωB97M-V_eV": 6.41}, {"dissociative attachment": "e⁻ + MoO2FCl → MoOFCl + O⁻", "eV": {"ωB97M-V": 4.42, "PBE0-D3(BJ)": 4.61, "r²SCAN-D4": 5.03, "B2GP-PLYP-D3(BJ)": 5.12, "CCSD(T)": 4.89}, "agreement": "They agree on its sign, and span 0.70 eV (16% of ωB97M-V's).", "of_which_eV": {"zero-point": -0.12, "spin–orbit": 0.0}, "dissociation_energy_of_MoO2FCl⁻_into_these_in_ωB97M-V_eV": 6.91}, {"ion pair": "e⁻ + MoO2FCl → MoOFCl⁺ + O⁻ + e⁻", "eV": {"ωB97M-V": 13.9, "PBE0-D3(BJ)": 14.0, "r²SCAN-D4": 14.18, "B2GP-PLYP-D3(BJ)": 14.34, "CCSD(T)": 14.26}, "agreement": "They agree on its sign, and span 0.44 eV (3% of ωB97M-V's).", "of_which_eV": {"zero-point": -0.1, "spin–orbit": 0.0}}]}, {"parts": [{"species": "MoO2Cl", "name": "chlorodioxomolybdenum", "spins": {"MoO2Cl": "doublet", "MoO2Cl⁺": "singlet", "MoO2Cl⁻": "triplet"}, "in_ωB97M-V_eV": {"adiabatic ionisation energy": 9.43, "adiabatic electron affinity": 2.57}}, {"species": "F", "name": "fluorine atom", "spins": {"F": "doublet", "F⁺": "triplet", "F⁻": "singlet"}, "in_ωB97M-V_eV": {"adiabatic ionisation energy": 17.43, "adiabatic electron affinity": 3.34}}], "thresholds": [{"bond dissociation energy at 0 K": "MoO2FCl → MoO2Cl + F", "eV": {"ωB97M-V": 5.48, "PBE0-D3(BJ)": 5.47, "r²SCAN-D4": 5.74, "B2GP-PLYP-D3(BJ)": 5.64, "CCSD(T)": 5.54}, "agreement": "They agree on its sign, and span 0.27 eV (5% of ωB97M-V's).", "of_which_eV": {"zero-point": -0.09, "spin–orbit": 0.0}}, {"dissociative ionisation": "e⁻ + MoO2FCl → MoO2Cl⁺ + F + 2 e⁻", "eV": {"ωB97M-V": 14.91, "PBE0-D3(BJ)": 14.82, "r²SCAN-D4": 14.96, "B2GP-PLYP-D3(BJ)": 14.7, "CCSD(T)": 14.83}, "agreement": "They agree on its sign, and span 0.26 eV (2% of ωB97M-V's).", "of_which_eV": {"zero-point": -0.06, "spin–orbit": 0.0}, "dissociation_energy_of_MoO2FCl⁺_into_these_in_ωB97M-V_eV": 3.05}, {"dissociative ionisation": "e⁻ + MoO2FCl → MoO2Cl + F⁺ + 2 e⁻", "eV": {"ωB97M-V": 22.91, "PBE0-D3(BJ)": 22.9, "r²SCAN-D4": 23.26, "B2GP-PLYP-D3(BJ)": 23.0, "CCSD(T)": 22.87}, "agreement": "They agree on its sign, and span 0.39 eV (2% of ωB97M-V's).", "of_which_eV": {"zero-point": -0.09, "spin–orbit": 0.0}, "dissociation_energy_of_MoO2FCl⁺_into_these_in_ωB97M-V_eV": 11.04}, {"dissociative attachment": "e⁻ + MoO2FCl → MoO2Cl⁻ + F", "eV": {"ωB97M-V": 2.91, "PBE0-D3(BJ)": 3.0, "r²SCAN-D4": 3.41, "B2GP-PLYP-D3(BJ)": 3.36, "CCSD(T)": 3.14}, "agreement": "They agree on its sign, and span 0.50 eV (17% of ωB97M-V's).", "of_which_eV": {"zero-point": -0.11, "spin–orbit": -0.01}, "dissociation_energy_of_MoO2FCl⁻_into_these_in_ωB97M-V_eV": 5.41}, {"dissociative attachment": "e⁻ + MoO2FCl → MoO2Cl + F⁻", "eV": {"ωB97M-V": 2.15, "PBE0-D3(BJ)": 2.25, "r²SCAN-D4": 2.45, "B2GP-PLYP-D3(BJ)": 2.28, "CCSD(T)": 2.2}, "agreement": "They agree on its sign, and span 0.30 eV (14% of ωB97M-V's).", "of_which_eV": {"zero-point": -0.09, "spin–orbit": 0.0}, "dissociation_energy_of_MoO2FCl⁻_into_these_in_ωB97M-V_eV": 4.64}, {"ion pair": "e⁻ + MoO2FCl → MoO2Cl⁺ + F⁻ + e⁻", "eV": {"ωB97M-V": 11.58, "PBE0-D3(BJ)": 11.6, "r²SCAN-D4": 11.67, "B2GP-PLYP-D3(BJ)": 11.35, "CCSD(T)": 11.49}, "agreement": "They agree on its sign, and span 0.32 eV (3% of ωB97M-V's).", "of_which_eV": {"zero-point": -0.06, "spin–orbit": 0.0}}]}, {"parts": [{"species": "MoO2F", "name": "fluorodioxomolybdenum", "spins": {"MoO2F": "doublet", "MoO2F⁺": "singlet", "MoO2F⁻": "singlet"}, "in_ωB97M-V_eV": {"adiabatic ionisation energy": 9.64, "adiabatic electron affinity": 2.33}}, {"species": "Cl", "name": "chlorine atom", "spins": {"Cl": "doublet", "Cl⁺": "triplet", "Cl⁻": "singlet"}, "in_ωB97M-V_eV": {"adiabatic ionisation energy": 12.99, "adiabatic electron affinity": 3.59}}], "thresholds": [{"bond dissociation energy at 0 K": "MoO2FCl → MoO2F + Cl", "eV": {"ωB97M-V": 4.16, "PBE0-D3(BJ)": 4.25, "r²SCAN-D4": 4.43, "B2GP-PLYP-D3(BJ)": 4.39, "CCSD(T)": 4.23}, "agreement": "They agree on its sign, and span 0.27 eV (6% of ωB97M-V's).", "of_which_eV": {"zero-point": -0.07, "spin–orbit": -0.04}}, {"dissociative ionisation": "e⁻ + MoO2FCl → MoO2F⁺ + Cl + 2 e⁻", "eV": {"ωB97M-V": 13.8, "PBE0-D3(BJ)": 13.85, "r²SCAN-D4": 13.9, "B2GP-PLYP-D3(BJ)": 13.69, "CCSD(T)": 13.75}, "agreement": "They agree on its sign, and span 0.21 eV (2% of ωB97M-V's).", "of_which_eV": {"zero-point": -0.04, "spin–orbit": -0.04}, "dissociation_energy_of_MoO2FCl⁺_into_these_in_ωB97M-V_eV": 1.93}, {"dissociative ionisation": "e⁻ + MoO2FCl → MoO2F + Cl⁺ + 2 e⁻", "eV": {"ωB97M-V": 17.15, "PBE0-D3(BJ)": 17.23, "r²SCAN-D4": 17.46, "B2GP-PLYP-D3(BJ)": 17.27, "CCSD(T)": 17.13}, "agreement": "They agree on its sign, and span 0.33 eV (2% of ωB97M-V's).", "of_which_eV": {"zero-point": -0.07, "spin–orbit": -0.01}, "dissociation_energy_of_MoO2FCl⁺_into_these_in_ωB97M-V_eV": 5.28}, {"dissociative attachment": "e⁻ + MoO2FCl → MoO2F⁻ + Cl", "eV": {"ωB97M-V": 1.83, "PBE0-D3(BJ)": 2.11, "r²SCAN-D4": 2.37, "B2GP-PLYP-D3(BJ)": 2.23, "CCSD(T)": 1.93}, "agreement": "They agree on its sign, and span 0.54 eV (30% of ωB97M-V's).", "of_which_eV": {"zero-point": -0.09, "spin–orbit": -0.05}, "dissociation_energy_of_MoO2FCl⁻_into_these_in_ωB97M-V_eV": 4.32}, {"dissociative attachment": "e⁻ + MoO2FCl → MoO2F + Cl⁻", "eV": {"ωB97M-V": 0.57, "PBE0-D3(BJ)": 0.73, "r²SCAN-D4": 0.86, "B2GP-PLYP-D3(BJ)": 0.88, "CCSD(T)": 0.71}, "agreement": "They agree on its sign, and span 0.31 eV (54% of ωB97M-V's).", "of_which_eV": {"zero-point": -0.07, "spin–orbit": 0.0}, "dissociation_energy_of_MoO2FCl⁻_into_these_in_ωB97M-V_eV": 3.07}, {"ion pair": "e⁻ + MoO2FCl → MoO2F⁺ + Cl⁻ + e⁻", "eV": {"ωB97M-V": 10.21, "PBE0-D3(BJ)": 10.33, "r²SCAN-D4": 10.33, "B2GP-PLYP-D3(BJ)": 10.18, "CCSD(T)": 10.22}, "agreement": "They agree on its sign, and span 0.15 eV (1% of ωB97M-V's).", "of_which_eV": {"zero-point": -0.04, "spin–orbit": 0.0}}]}], "notes": ["In ωB97M-V the lowest dissociative ionisation here is e⁻ + MoO2FCl → MoO2F⁺ + Cl + 2 e⁻, at 13.80 eV. It's the lowest in the other methods too.", "In ωB97M-V the lowest dissociative attachment here is e⁻ + MoO2FCl → MoO2F + Cl⁻, at 0.57 eV. It's the lowest in the other methods too."]}, "structures": [{"species": "MoO2FCl", "spin": "singlet", "in_ωB97X-D3(BJ)": {"parts": [{"part": "Mo", "count": 1, "Hirshfeld_charge_e": 0.99}, {"part": "O", "count": 2, "distances_Å": {"Mo–O": 1.657}, "Hirshfeld_charge_e": -0.3}, {"part": "F", "count": 1, "distances_Å": {"Mo–F": 1.841}, "Hirshfeld_charge_e": -0.23}, {"part": "Cl", "count": 1, "distances_Å": {"Mo–Cl": 2.244}, "Hirshfeld_charge_e": -0.15}], "angles_degrees": {"Cl–Mo–F": [111], "Cl–Mo–O": [109], "F–Mo–O": [110], "O–Mo–O": [107]}, "zero_point_energy_eV": 0.287, "harmonic_wavenumbers_cm⁻¹": "154 200 249 265 372 470 721 1079 1116", "atoms_Å": "Mo 0.000 0.000 0.000; O 1.230 -0.859 -0.703; O 0.515 1.572 0.097; F -0.350 -0.656 1.685; Cl -1.821 -0.111 -1.307"}}, {"species": "MoO2FCl⁺", "spin": "doublet", "⟨S²⟩_in_ωB97M-V": 0.79, "starts_relaxed": {"by the learned potential": 24, "by DFT": 10}, "in_ωB97X-D3(BJ)": {"parts": [{"part": "Mo", "count": 1, "Hirshfeld_charge_e": 1.17, "Hirshfeld_spin": -0.13}, {"part": "O", "count": 1, "distances_Å": {"Mo–O": 1.794}, "Hirshfeld_charge_e": -0.03, "Hirshfeld_spin": 0.87}, {"part": "O", "count": 1, "distances_Å": {"Mo–O": 1.638}, "Hirshfeld_charge_e": -0.11, "Hirshfeld_spin": 0.28}, {"part": "F", "count": 1, "distances_Å": {"Mo–F": 1.786}, "Hirshfeld_charge_e": -0.12, "Hirshfeld_spin": -0.01}, {"part": "Cl", "count": 1, "distances_Å": {"Mo–Cl": 2.161}, "Hirshfeld_charge_e": 0.08, "Hirshfeld_spin": -0.01}], "angles_degrees": {"Cl–Mo–F": [113], "Cl–Mo–O": [109, 110], "F–Mo–O": [110, 113], "O–Mo–O": [100]}, "zero_point_energy_eV": 0.255, "harmonic_wavenumbers_cm⁻¹": "163 190 215 238 271 525 644 807 1067", "atoms_Å": "Mo 0.000 0.000 0.000; O 1.371 -0.926 -0.695; O 0.672 1.492 0.068; F -0.447 -0.557 1.637; Cl -1.660 0.025 -1.383"}}, {"species": "MoO2FCl⁻", "spin": "doublet", "⟨S²⟩_in_ωB97M-V": 0.75, "starts_relaxed": {"by the learned potential": 24, "by DFT": 10}, "in_ωB97X-D3(BJ)": {"parts": [{"part": "Mo", "count": 1, "Hirshfeld_charge_e": 0.69, "Hirshfeld_spin": 0.81}, {"part": "O", "count": 2, "distances_Å": {"Mo–O": 1.704}, "Hirshfeld_charge_e": -0.47, "Hirshfeld_spin": 0.03}, {"part": "F", "count": 1, "distances_Å": {"Mo–F": 1.933}, "Hirshfeld_charge_e": -0.36, "Hirshfeld_spin": 0.07}, {"part": "Cl", "count": 1, "distances_Å": {"Mo–Cl": 2.367}, "Hirshfeld_charge_e": -0.38, "Hirshfeld_spin": 0.07}], "angles_degrees": {"Cl–Mo–F": [92], "Cl–Mo–O": [112], "F–Mo–O": [111], "O–Mo–O": [117]}, "zero_point_energy_eV": 0.246, "harmonic_wavenumbers_cm⁻¹": "143 149 205 211 304 387 598 959 1019", "atoms_Å": "Mo 0.000 0.000 0.000; O 0.247 -1.610 -0.501; O -1.572 0.408 0.513; F 1.318 0.531 1.310; Cl 0.842 1.552 -1.576"}}], "notes_on_the_results": {"doubts": ["ωB97M-V is 0.47 eV from CCSD(T) for e⁻ + MoO2FCl → MoOFCl + O⁻ (and over 0.35 eV for 3 more thresholds), so the main value is unsure.", "CCSD(T) is unsure, since its triples move it by 0.89 eV for e⁻ + MoO2FCl → MoOFCl + O⁺ + 2 e⁻ (and over 0.6 eV for 3 more thresholds).", "In the reference determinant of B2GP-PLYP-D3(BJ), MoO2FCl⁺ is a mixture of spins (⟨S²⟩ is 0.91, against 0.75 for a pure doublet), which makes B2GP-PLYP-D3(BJ) less sure.", "The singlet of MoO2Cl⁻ lies too close to its triplet to be sure of its spin.", "In the reference determinant of B2GP-PLYP-D3(BJ), MoO2FCl⁺ at the neutral's structure is a mixture of spins (⟨S²⟩ is 0.97, against 0.75 for a pure doublet), which makes B2GP-PLYP-D3(BJ) less sure."]}, "run_times": ["ωB97X-D3(BJ) relaxations of a neutral species, with its vibrations, and its single points in four functionals and with spin–orbit coupling, and its ions at that structure, its Hartree–Fock orbitals and its dipole in small fields, in PySCF, 7 runs (1 to 5 atoms): 14 to 1,037 s each on 4 vCPUs (AMD EPYC, Intel Xeon).", "CCSD(T) in a quadruple-zeta basis, in PySCF, 24 runs (4 to 5 atoms): 54 to 1,220 s each on 16 vCPUs (AMD EPYC, Intel Xeon).", "search over the ions' shapes, conformers and spins, with the learned potential OrbMol-v2, 4 runs (4 to 5 atoms): 18 to 28 s each on 4 vCPUs (AMD EPYC, Intel Xeon).", "ωB97X-D3(BJ) relaxations of a cation, with its vibrations, and its single points in four functionals and with spin–orbit coupling, in PySCF, 7 runs (1 to 5 atoms): 7 to 1,453 s each on 4 vCPUs (AMD EPYC).", "ωB97X-D3(BJ) relaxations of an anion, with its vibrations, and its single points in four functionals and with spin–orbit coupling, in PySCF, 7 runs (1 to 5 atoms): 10 to 1,051 s each on 4 vCPUs (AMD EPYC).", "search over shapes, conformers and spins, with the learned potential OrbMol-v2 (4 atoms): 11 s on 4 vCPUs (Intel Xeon).", "CCSD(T) in a quadruple-zeta basis, in PySCF, 9 runs (1 atoms): 5 to 10 s each on 4 vCPUs (AMD EPYC)."]}